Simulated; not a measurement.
{"formula": "Au3Al2", "space_group": "Pnma", "property": "Mössbauer parameters", "of": {"nucleus": "197Au"}, "method": {"name": "r²SCAN", "program": "dft", "known_error": "Those of linear gold(I) were 11 to 38% too small, and those of square-planar gold(III) up to 1.9 mm/s off, most of all where the measured one is near zero."}, "notes": ["Spin–orbit coupling is left out, which can move the gradients at and beside Au. In our tests it moved some heavy elements' by next to nothing, and Bi's in Bi₂Se₃ by over half.", "The line was fitted to shifts from −1.47 to +2.45 mm/s, so one outside that range may be further off."], "caution": "Some of these results are doubtful; see the notes after them.", "structure": {"cell": {"a": 11.224, "b": 3.524, "c": 8.827}, "sites": [["Au", "4c", 0.0119, 0.25, 0.1276], ["Au", "4c", 0.2238, 0.25, 0.8509], ["Au", "4c", 0.3685, 0.25, 0.1139], ["Al", "4c", 0.3138, 0.25, 0.5725], ["Al", "4c", 0.4575, 0.25, 0.8472]], "relaxed_in": "r²SCAN", "starting_structure": "a calculated one from the Alexandria database"}, "values": {"sites": {"Au1": {"isomer_shift_mm_per_s": null, "quadrupole_splitting_mm_per_s": -1.56, "Vzz_1e21_V_per_m2": -14.5, "asymmetry": 0.27, "Vzz_axis": "at 46° to its shortest bond (to Al)"}, "Au2": {"isomer_shift_mm_per_s": null, "quadrupole_splitting_mm_per_s": -2.02, "Vzz_1e21_V_per_m2": -18.9, "asymmetry": 0.15, "Vzz_axis": "at 70° to its shortest bond (to Al)"}, "Au3": {"isomer_shift_mm_per_s": null, "quadrupole_splitting_mm_per_s": -1.82, "Vzz_1e21_V_per_m2": -16.1, "asymmetry": 0.65, "Vzz_axis": "towards a neighbouring Au"}}}, "ground_state": {"method": "r²SCAN", "program": "dft", "energy_above_hull_meV_per_atom": 34, "magnetic_order": "none"}, "notes_on_the_results": {"notes": ["The parameters are for atoms at rest. Velocities are for the γ ray of 77.3 keV. The splitting has the sign of eQVzz, for the ground level's tabulated quadrupole moment Q of +547 mb (Stone, IAEA, INDC(NDS)-0833, 2021). A site's number counts its element's sites in the structure's order.", "At Au1 the isomer shift comes out as +3.17 mm/s.", "At Au1, a coarser mesh of k-points changes the quadrupole splitting by 0.09 mm/s.", "At Au2 the isomer shift comes out as +2.76 mm/s.", "At Au3 the isomer shift comes out as +3.22 mm/s.", "By Löwdin's projections in the DFT code, Au1's d orbitals hold 9.63 electrons, and dxy + dx²−y² − (dxz + dyz)/2 − dz² is +0.01, with z along the axis of Vzz; Au2's d orbitals hold 9.65 electrons, and dxy + dx²−y² − (dxz + dyz)/2 − dz² is +0.04, with z along the axis of Vzz; Au3's d orbitals hold 9.62 electrons, and dxy + dx²−y² − (dxz + dyz)/2 − dz² is 0.00, with z along the axis of Vzz. These counts move charge from anions to cations, so they compare only between sites with like neighbours, and to about 0.03 electron. A positive imbalance makes Vzz more positive, but uneven p orbitals, which aren't counted, often outweigh it.", "The isomer shift is against a source in Pt, from the density at the nucleus by a straight line that is fitted to the measured shifts of 12 sites. It misses those by nearly a fifth of their range, so the shift isn't given as a value.", "The remaining notes are on the crystal's structure and ground state.", "Another structure of this formula, one built by analogy with a form of Au₃Ga₂, in space group Pnma too but with its atoms arranged differently, lies 27 meV per atom below the crystal."]}, "run_times": {"this_property": ["r²SCAN single point with electric field gradients (20 atoms, 520 k-points): 3.6 min on 4 vCPUs (Intel Xeon).", "r²SCAN single point with electric field gradients on a coarser k-mesh as a check (20 atoms, 240 k-points): 97 s on 4 vCPUs (Intel Xeon).", "r²SCAN single point (20 atoms, 240 k-points): 26 s on 16 vCPUs (Intel Xeon).", "Together these used 28 vCPU-minutes."]}}